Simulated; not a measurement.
{"formula": "NbAu8", "space_group": "I4/mmm", "property": "Bader charges", "method": {"name": "r²SCAN, with Bader's analysis of the density", "program": "our DFT code", "known_error": "In our tests on over 100 crystals, our DFT code's and VASP's mean charges of an element differed by 0.01 e in the median, and by about 0.3 e at most, in perchlorates, where our DFT code's match a calculation with all the electrons."}, "notes": ["Sites are numbered by element in the order of the structure's list, and are given only where an element's atoms differ by 0.05 e or more.", "A Bader charge is not an oxidation state: in a salt it's usually smaller, and in an alloy it also counts how the atoms share the space.", "Our own script averages the atoms' charges, and gives any maximum of the density on a bond between two like atoms of a non-metal or metalloid to those atoms.", "Electrons between the atoms, as in an electride, count as an atom's unless the density has a maximum there.", "The values leave out spin–orbit coupling."], "caution": "The crystal's structure or ground state is in some doubt; see the notes after the results.", "structure": {"cell": {"a": 8.972, "c": 3.941}, "sites": [["Nb", "2a", 0, 0, 0], ["Au", "8h", 0.3384, 0.3384, 0], ["Au", "8i", 0.3301, 0, 0]], "relaxed_in": "r²SCAN", "starting_structure": "a calculated one from the Alexandria database"}, "values": {"mean_charges_e": {"Nb": 1.59, "Au": -0.2}, "charges_of_unlike_sites_e": {"Au1": -0.27, "Au2": -0.13}, "mean_basin_volumes_Å3": {"Nb": 13.1, "Au": 18.2}}, "ground_state": {"method": "r²SCAN", "program": "our DFT code", "energy_above_hull_meV_per_atom": 86, "magnetic_order": "antiferromagnetic", "kind_of_order_is_decided_in_this_method": false}, "notes_on_the_results": {"notes": ["The remaining notes are on the crystal's structure and ground state.", "The magnetic order is undecided, since the lowest states are too close to rank with confidence. Only some starts reach its moments, and DFT often gives such a metal moments that the real one lacks, so this one's may not be real.", "The moments vanish in a run with spin–orbit coupling, so the magnetic order that is given may exist only without it."]}, "run_times": {"this_property": ["Our DFT code, r²SCAN single point with Bader charges (18 atoms, 324 k-points, spin-polarised): 75 s on 16 vCPUs (AMD EPYC)."]}}